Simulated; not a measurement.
{"material": "amorphous SiO₂/largely crystalline HfO₂ with an oxide layer of 50% B and 50% Sr", "family": "dipole layers between amorphous silica and largely crystalline hafnia", "design": {"dopant": "B", "codopant": "Sr", "share": 50}, "added_cations_1e14_per_cm2": {"B": 3.63, "Sr": 3.63}, "method": "Learned potentials made this structure. NEP89 quenched the two films, and PET-MAD relaxed them, and then, with every mass set to 25 u, melted the middle of the stack at 5000 K, held it at 3200 K for 4.5 ps, cooled it to 1400 K in 9 ps and then to 100 K, and relaxed it. r²SCAN at 500 eV (PAW, Γ point, dipole correction) then relaxed it for up to 12 steps, towards 0.12 eV/Å. Atoms tagged 0 stayed where the potentials put them, and those tagged 2 moved as one body. The undoped stacks' and crystalline oxides' values were calculated beforehand in the DFT code, with the same PAW files. A threshold shift is the vacuum step of a blank, which is the same stack with a layer of HfO₂, less this stack's.", "check_against_measurements": "This method missed its check: for six elements, differences between mean shifts were 0.32 V off, where 0.25 was allowed and predicting no change gives 0.44. That supports a large change's direction, and not its size. The other quantities are unchecked. No measured shift was compared for B. Measured with Sr alone, in other stacks: the most negative of five caps of unknown dose (Kirsch et al., Applied Physics Letters, 2008), whose shifts were 0.25 to 0.6 V in size (Sivasubramani et al., VLSI Symposium 2007).", "limits": "There is no silicon channel, gate metal or fixed charge, and the layer was put at the interface by hand. The potentials have no explicit long-range electrostatics. PET-MAD's energies favour large dipoles more than r²SCAN's do, so it probably exaggerates differences between layers. The slab's free faces can set its gap. The melt's height is fixed by an assumed volume for each oxide, which the added thickness mostly repeats.", "note": "This is one small glass. Its step scatters from glass to glass by 0.6 to 1.2 V, depending on the layer, so only the mean of many is a prediction. A state's shares are as the DFT code divides it among the atoms, and another division would give other shares.", "zero_of_the_shifts": "The blank only adds HfO₂ to HfO₂, which should shift nothing, yet its vacuum step lies 0.26 ± 0.05 V from that of the stack with no layer, for an unknown cause. So the zero of these shifts is unsure by about that much, and those from the blank were mostly more negative than the measured ones.", "threshold_shift_of_all_cells_V": {"mean": -0.779, "standard_error": 0.09, "cells": 127, "mean_from_the_stack_with_no_layer": -0.516}, "r2SCAN": {"vacuum_step_hafnia_less_silica_eV": -2.366, "slab_gap_eV": 3.142, "highest_filled_state_shares": {"Si": 0.05, "O": 0.94, "Hf": 0.0, "Sr": 0.02, "B": 0.0}, "lowest_empty_state_shares": {"Si": 0.0, "O": 0.4, "Hf": 0.6, "Sr": 0.0, "B": 0.0}, "threshold_shift_V": 0.582, "largest_force_left_eV_per_angstrom": 0.471, "dopants": {"B": {"effective_coordination_number": 2.96, "oxygen_bond_angstrom": 1.372, "share_of_its_oxygens_on_Si": 0.36, "share_of_its_oxygens_on_Hf": 0.45}, "Sr": {"effective_coordination_number": 4.86, "oxygen_bond_angstrom": 2.484, "share_of_its_oxygens_on_Si": 0.5, "share_of_its_oxygens_on_Hf": 0.5}}, "Si_O_Si_bridges": 43, "oxygens_on_one_Si": 10, "O_O_bonds": 0}, "structure_from_the_learned_potentials": {"cell_angstrom": [10.5, 10.5, 29.0], "elements": "Si Si Si O O Si O Si O O O O O Si O Si O Si O O O Si O O Si O O O O O Si Si Si O Si Si O Si O O O O Si O Si O O O O O Si Si O O O Si Si O O O Si O O Si O O O O O O O O O O Hf O Hf Hf Hf O O Hf O O O O O O Hf Hf O Hf Hf O O Hf Hf O O Hf Hf Hf O O O Hf O Hf O Hf Hf O O O O O Hf O O Hf O O O O O O O O O O Hf O O O O O Hf O O Hf O O O Hf Sr B Sr O B O O O B O Sr Sr O O B O O O", "tags": "011111111000010101011101111100100011001111100111110000000001000010010111211122221121122112212122121221212111221211121122111121211211222121222221111111111111111111", "positions_angstrom": [[6.223, 4.49, 6.571], [6.319, 4.346, 9.665], [8.433, 2.557, 10.672], [6.055, 1.605, 12.494], [7.829, 7.857, 10.815], [1.285, 5.602, 10.888], [1.102, 4.696, 9.555], [10.154, 5.725, 13.499], [9.336, 6.849, 12.701], [4.187, 0.811, 5.92], [7.568, 8.087, 6.022], [6.368, 3.982, 8.099], [7.666, 4.291, 5.823], [4.206, 6.765, 14.144], [9.73, 7.758, 7.503], [5.459, 0.438, 11.584], [4.166, 2.169, 8.114], [6.734, 2.002, 13.913], [9.373, 4.705, 7.757], [8.867, 2.204, 12.12], [5.507, 7.248, 14.88], [3.081, 9.27, 12.632], [4.89, 8.663, 6.375], [9.106, 4.617, 14.081], [8.848, 8.219, 12.003], [7.185, 5.7, 9.747], [10.165, 9.096, 11.33], [6.661, 10.193, 10.78], [3.679, 10.112, 8.214], [10.27, 10.38, 7.231], [7.429, 0.075, 9.37], [9.988, 9.17, 8.244], [6.169, 7.696, 6.831], [6.127, 0.39, 8.396], [6.66, 7.202, 9.94], [4.403, 5.84, 11.327], [9.416, 6.224, 5.473], [9.2, 7.764, 5.968], [9.499, 3.55, 10.016], [2.834, 5.952, 11.054], [3.276, 7.869, 13.349], [2.327, 9.098, 11.19], [0.979, 8.581, 10.457], [8.571, 9.499, 8.921], [10.389, 3.931, 8.77], [5.244, 7.151, 10.777], [8.378, 1.338, 9.592], [6.952, 3.197, 10.556], [0.647, 7.018, 10.459], [8.294, 9.192, 13.108], [9.216, 4.729, 6.127], [3.746, 9.859, 6.594], [6.428, 7.874, 8.454], [5.076, 3.48, 5.965], [2.205, 9.547, 6.053], [0.645, 10.102, 5.897], [0.906, 2.618, 6.228], [0.977, 9.071, 8.865], [0.717, 1.18, 5.425], [4.886, 4.611, 10.38], [3.995, 2.358, 6.494], [5.842, 6.102, 6.532], [2.51, 2.918, 6.102], [4.596, 0.791, 8.877], [4.433, 0.994, 10.455], [0.59, 2.769, 7.848], [10.373, 3.712, 5.551], [4.556, 5.674, 12.941], [10.183, 8.895, 5.202], [2.865, 8.778, 18.115], [7.988, 1.177, 14.403], [0.667, 5.114, 12.339], [9.805, 4.61, 21.976], [7.748, 3.228, 19.313], [8.153, 4.791, 18.146], [1.079, 5.946, 20.139], [1.056, 0.475, 22.269], [6.305, 8.384, 23.366], [2.801, 3.137, 23.368], [6.305, 9.857, 21.976], [4.491, 6.016, 20.057], [9.824, 1.975, 19.68], [6.304, 1.885, 21.783], [1.112, 0.74, 20.107], [8.274, 9.969, 16.534], [4.553, 1.84, 23.741], [1.055, 1.845, 23.741], [4.409, 0.691, 20.104], [6.166, 2.107, 19.729], [9.804, 3.139, 23.368], [2.806, 9.86, 21.982], [9.909, 7.303, 19.593], [6.302, 3.136, 23.368], [6.941, 3.601, 14.159], [1.055, 7.093, 23.741], [9.808, 8.388, 23.37], [4.604, 9.896, 18.377], [2.805, 1.888, 21.782], [3.756, 2.171, 16.167], [4.554, 0.473, 22.267], [4.552, 5.722, 22.261], [7.855, 9.996, 18.35], [6.308, 7.134, 21.779], [2.676, 0.992, 17.989], [8.05, 1.841, 23.739], [1.113, 9.8, 18.46], [6.45, 5.842, 18.066], [2.821, 2.17, 19.766], [8.056, 7.09, 23.735], [1.054, 5.727, 22.265], [6.283, 7.193, 19.581], [1.051, 4.287, 23.794], [9.867, 0.488, 18.316], [4.524, 10.368, 16.337], [0.393, 6.364, 14.823], [4.553, 4.282, 23.789], [0.976, 4.62, 18.559], [1.12, 3.273, 20.04], [9.811, 1.89, 21.784], [2.805, 8.386, 23.368], [2.301, 6.124, 17.88], [4.521, 3.164, 19.294], [6.233, 0.819, 18.232], [8.243, 8.41, 19.559], [8.053, 4.283, 23.79], [8.127, 5.938, 20.076], [9.807, 9.86, 21.981], [4.58, 8.476, 19.908], [2.33, 3.287, 17.642], [6.304, 4.607, 21.976], [2.898, 7.31, 19.677], [0.169, 8.207, 17.7], [4.556, 7.088, 23.734], [2.803, 7.137, 21.781], [9.815, 7.139, 21.782], [1.806, 9.066, 15.599], [8.053, 5.722, 22.263], [1.074, 8.542, 20.02], [2.802, 4.61, 21.979], [8.054, 0.472, 22.268], [4.557, 9.53, 23.793], [8.053, 9.532, 23.793], [1.057, 9.536, 23.798], [1.532, 7.227, 16.174], [9.924, 0.471, 13.034], [1.581, 10.186, 14.84], [6.677, 9.321, 14.892], [3.155, 6.249, 15.333], [4.613, 1.095, 15.805], [2.086, 10.227, 13.517], [6.202, 8.699, 18.081], [9.948, 3.299, 18.101], [2.856, 2.115, 17.169], [4.567, 9.937, 12.509], [9.378, 1.676, 16.192], [4.426, 4.954, 17.018], [5.528, 1.432, 14.893], [8.026, 4.2, 16.188], [8.015, 4.193, 14.804], [8.07, 0.812, 20.151], [9.887, 5.845, 18.103], [0.798, 0.693, 15.231]]}, "structure_after_r2SCAN": {"cell_angstrom": [10.5, 10.5, 29.0], "elements": "Si Si Si O O Si O Si O O O O O Si O Si O Si O O O Si O O Si O O O O O Si Si Si O Si Si O Si O O O O Si O Si O O O O O Si Si O O O Si Si O O O Si O O Si O O O O O O O O O O Hf O Hf Hf Hf O O Hf O O O O O O Hf Hf O Hf Hf O O Hf Hf O O Hf Hf Hf O O O Hf O Hf O Hf Hf O O O O O Hf O O Hf O O O O O O O O O O Hf O O O O O Hf O O Hf O O O Hf Sr B Sr O B O O O B O Sr Sr O O B O O O", "tags": "011111111000010101011101111100100011001111100111110000000001000010010111211122221121122112212122121221212111221211121122111121211211222121222221111111111111111111", "positions_angstrom": [[6.223, 4.49, 6.571], [6.378, 4.31, 9.658], [8.49, 2.472, 10.484], [6.121, 1.606, 12.612], [7.773, 7.891, 10.856], [1.3, 5.547, 10.84], [1.155, 4.663, 9.501], [10.126, 5.653, 13.413], [9.322, 6.837, 12.69], [4.187, 0.811, 5.92], [7.568, 8.087, 6.022], [6.368, 3.982, 8.099], [7.666, 4.291, 5.823], [4.335, 6.473, 14.035], [9.73, 7.758, 7.503], [5.584, 0.497, 11.581], [4.166, 2.169, 8.114], [7.0, 1.853, 13.95], [9.373, 4.705, 7.757], [8.985, 1.788, 11.783], [5.623, 6.66, 14.96], [3.28, 9.123, 12.558], [4.89, 8.663, 6.375], [9.046, 4.537, 13.918], [8.873, 8.232, 11.983], [7.211, 5.688, 9.782], [10.218, 9.031, 11.302], [6.844, 10.381, 10.771], [3.679, 10.112, 8.214], [10.27, 10.38, 7.231], [7.481, 0.154, 9.275], [9.988, 9.17, 8.244], [6.169, 7.696, 6.831], [6.127, 0.39, 8.396], [6.664, 7.19, 9.926], [4.431, 5.747, 11.226], [9.416, 6.224, 5.473], [9.2, 7.764, 5.968], [9.52, 3.621, 10.049], [2.846, 5.851, 11.096], [3.677, 7.763, 13.291], [2.416, 8.946, 11.179], [1.033, 8.527, 10.426], [8.571, 9.499, 8.921], [10.389, 3.931, 8.77], [5.219, 7.101, 10.72], [8.37, 1.49, 9.179], [7.019, 3.172, 10.571], [0.696, 6.971, 10.412], [8.398, 9.227, 13.116], [9.216, 4.729, 6.127], [3.746, 9.859, 6.594], [6.428, 7.874, 8.454], [5.076, 3.48, 5.965], [2.205, 9.547, 6.053], [0.645, 10.102, 5.897], [0.906, 2.618, 6.228], [0.977, 9.071, 8.865], [0.717, 1.18, 5.425], [4.899, 4.541, 10.274], [3.995, 2.358, 6.494], [5.842, 6.102, 6.532], [2.51, 2.918, 6.102], [4.596, 0.791, 8.877], [4.524, 1.036, 10.464], [0.59, 2.769, 7.848], [10.373, 3.712, 5.551], [4.71, 5.461, 12.805], [10.183, 8.895, 5.202], [3.356, 8.392, 18.063], [8.499, 1.452, 14.284], [0.63, 5.051, 12.262], [10.321, 4.097, 21.855], [8.28, 2.719, 19.192], [8.675, 4.356, 18.098], [1.6, 5.452, 20.023], [1.572, -0.038, 22.148], [6.821, 7.871, 23.245], [3.317, 2.624, 23.247], [6.821, 9.344, 21.856], [4.994, 5.543, 19.963], [10.337, 1.522, 19.575], [6.82, 1.372, 21.662], [1.624, 0.248, 19.994], [8.698, 9.61, 16.371], [5.069, 1.327, 23.62], [1.57, 1.332, 23.62], [4.929, 0.187, 19.985], [6.692, 1.606, 19.619], [10.32, 2.626, 23.248], [3.322, 9.347, 21.862], [10.423, 6.852, 19.488], [6.817, 2.623, 23.247], [6.947, 3.458, 14.373], [1.57, 6.58, 23.621], [10.324, 7.875, 23.249], [5.131, 9.411, 18.28], [3.321, 1.375, 21.662], [4.24, 1.686, 15.965], [5.07, -0.04, 22.147], [5.068, 5.209, 22.141], [8.385, 9.511, 18.218], [6.824, 6.621, 21.658], [3.126, 0.647, 17.852], [8.566, 1.328, 23.619], [1.607, 9.396, 18.336], [6.955, 5.393, 17.94], [3.359, 1.701, 19.665], [8.571, 6.578, 23.614], [1.57, 5.214, 22.145], [6.77, 6.707, 19.456], [1.566, 3.774, 23.674], [10.343, 0.067, 18.215], [4.933, 9.869, 16.257], [0.402, 6.204, 14.75], [5.069, 3.769, 23.668], [1.531, 4.182, 18.409], [1.669, 2.794, 19.875], [10.326, 1.377, 21.664], [3.321, 7.873, 23.247], [2.722, 5.795, 17.724], [5.059, 2.676, 19.267], [6.756, 0.331, 18.111], [8.719, 7.905, 19.453], [8.569, 3.77, 23.67], [8.655, 5.424, 19.962], [10.323, 9.347, 21.861], [5.109, 7.986, 19.779], [2.889, 2.95, 17.404], [6.82, 4.094, 21.855], [3.386, 6.846, 19.541], [0.501, 7.857, 17.656], [5.072, 6.576, 23.614], [3.319, 6.624, 21.66], [10.331, 6.626, 21.661], [2.042, 8.755, 15.644], [8.569, 5.209, 22.143], [1.581, 8.06, 19.889], [3.317, 4.097, 21.859], [8.57, -0.041, 22.148], [5.072, 9.017, 23.672], [8.569, 9.019, 23.673], [1.573, 9.023, 23.677], [1.673, 6.869, 16.095], [10.235, 0.407, 12.976], [1.853, 9.904, 14.888], [6.978, 8.745, 14.977], [3.184, 5.927, 15.071], [5.096, 0.597, 15.733], [2.256, 9.935, 13.534], [6.717, 8.217, 17.923], [10.456, 2.9, 18.027], [3.344, 1.735, 16.988], [4.693, 9.905, 12.402], [9.725, 1.366, 16.192], [5.078, 4.769, 16.415], [6.178, 0.843, 14.973], [8.482, 3.834, 16.137], [8.188, 3.956, 14.803], [8.575, 0.306, 20.04], [10.428, 5.426, 17.951], [1.207, 0.476, 15.343]]}, "run_times": ["melt and quench of 2 cells with the learned potential PET-MAD, 64 runs (162 atoms): 2,868 to 6,389 s each on 4 vCPUs (AMD EPYC).", "r²SCAN relaxation, 128 runs (162 atoms): 114 to 1,656 s each on 16 vCPUs (AMD EPYC, Intel Xeon).", "HSE06 single point, 4 runs (162 atoms): 556 to 766 s each on 16 vCPUs (AMD EPYC, Intel Xeon)."]}